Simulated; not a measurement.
{"series": "Core levels after adsorption of aromatic rings on bare Rh(111)", "what_changes": "the ring", "about": "These values are gathered from the members' own records, and the series may have further members that aren't given here. A pair of members is compared in the methods that have both. The methods disagree on it if two put it in opposite orders, each by more than any stated margin, and it's otherwise too close to tell if one is within that margin. Signs are counted likewise. A percentage is null where the mean size is within the margin. Agreement between methods doesn't show that they're right.", "quantities": [{"quantity": "C 1s binding energy from the Fermi level, in eV", "methods_and_checks": ["Plane-wave PAW DFT in VASP 6.6.1, as the difference of total energies with and without a core hole, corrected on a surface for the hole's periodic images. Each functional takes the same structure, which r²SCAN+rVV10 in our DFT code relaxed, mostly from a learned potential's proposal. Each element's binding energies are tied to one measured line, so the functionals' agreement on their size shows little, and it's their changes between members that test them. The runs have a frozen core, and on our test molecules r²SCAN's 2p shifts of Al, Si, P and S were on average 6 to 7% larger than all-electron PySCF's, by up to 0.6 eV, and some metals' were off by as large a share or more. A small shift whose initial- and final-state parts nearly cancel can be off by a larger one. A member with unlike atoms of an element gives the sort that its note names. Unless the quantity names an element, that atom can be of another element from one member to the next, as the one that binds comes first. Outside metals each face has its own zero, its vacuum level, so a change of binding energy between faces includes that of their potentials, and spectra wouldn't show it as it stands. Members can differ in their site and coverage, and their own records have the known errors."], "members": [{"member": "C6H6", "note": "1s of C in C6H6, bonded to H and 2 C, and to Rh of the surface; its sort is unchecked against measurements", "r²SCAN": 284.3, "RPBE": 284.3, "PBEsol": 284.36}, {"member": "pyridine", "note": "1s of C in pyridine, bonded to H, N and C, and to Rh of the surface; its sort is unchecked against measurements", "r²SCAN": 284.81, "RPBE": 284.8, "PBEsol": 284.88}, {"member": "pyrrole", "note": "1s of C in pyrrole, bonded to H, C and N, and to Rh of the surface; its sort is unchecked against measurements", "r²SCAN": 285.3, "RPBE": 285.3, "PBEsol": 285.38}, {"member": "thiophene", "note": "1s of C in thiophene, bonded to H and 2 C, and to Rh of the surface; its sort is unchecked against measurements", "r²SCAN": 284.51, "RPBE": 284.51, "PBEsol": 284.59}, {"member": "benzotriazole", "note": "1s of C in benzotriazole, bonded to N and 2 C, and to Rh of the surface; its sort is unchecked against measurements", "r²SCAN": 285.34, "RPBE": 285.32, "PBEsol": 285.46}], "agreement": {"margin": 0.1, "all methods": {"on_each_member's_sign": {"agree": 5, "disagree": 0}, "on_each_pair's_order": {"agree": 9, "disagree": 0, "too_close_to_tell": 1}}, "RPBE against r²SCAN": {"on_each_member's_sign": {"agree": 5, "disagree": 0}, "on_each_pair's_order": {"agree": 9, "disagree": 0, "too_close_to_tell": 1}, "mean_difference": -0.006, "mean_absolute_difference_as_percent_of_the_mean_size": 0.0, "mean_absolute_difference_in_changes_between_members_as_percent_of_their_mean_size": 1.7}, "PBEsol against r²SCAN": {"on_each_member's_sign": {"agree": 5, "disagree": 0}, "on_each_pair's_order": {"agree": 9, "disagree": 0, "too_close_to_tell": 1}, "mean_difference": 0.082, "mean_absolute_difference_as_percent_of_the_mean_size": 0.0, "mean_absolute_difference_in_changes_between_members_as_percent_of_their_mean_size": 4.5}}}, {"quantity": "shift of the named atom's line from the free molecule's, in eV", "methods_and_checks": ["Plane-wave PAW DFT in VASP 6.6.1, as the difference of total energies with and without a core hole, corrected on a surface for the hole's periodic images. Each functional takes the same structure, which r²SCAN+rVV10 in our DFT code relaxed, mostly from a learned potential's proposal. Each element's binding energies are tied to one measured line, so the functionals' agreement on their size shows little, and it's their changes between members that test them. The runs have a frozen core, and on our test molecules r²SCAN's 2p shifts of Al, Si, P and S were on average 6 to 7% larger than all-electron PySCF's, by up to 0.6 eV, and some metals' were off by as large a share or more. A small shift whose initial- and final-state parts nearly cancel can be off by a larger one. A member with unlike atoms of an element gives the sort that its note names. Unless the quantity names an element, that atom can be of another element from one member to the next, as the one that binds comes first. Outside metals each face has its own zero, its vacuum level, so a change of binding energy between faces includes that of their potentials, and spectra wouldn't show it as it stands. Members can differ in their site and coverage, and their own records have the known errors."], "members": [{"member": "C6H6", "note": "1s of C in C6H6, bonded to H and 2 C, and to Rh of the surface; counted from free C6H6's C bonded to H and 2 C; its sort is unchecked against measurements", "r²SCAN": -0.88, "RPBE": -0.96, "PBEsol": -0.76}, {"member": "pyridine", "note": "1s of N in pyridine, bonded to 2 C, and to Rh of the surface; counted from free pyridine's N bonded to 2 C; its sort is unchecked against measurements", "r²SCAN": -1.7, "RPBE": -1.74, "PBEsol": -1.49}, {"member": "pyrrole", "note": "1s of N in pyrrole, bonded to H and 2 C, and to Rh of the surface; counted from free pyrrole's N bonded to H and 2 C; its sort is unchecked against measurements", "r²SCAN": -0.83, "RPBE": -0.9, "PBEsol": -0.66}, {"member": "thiophene", "note": "2p3/2 of S in thiophene, bonded to 2 C, and to Rh of the surface; counted from free thiophene's S bonded to 2 C; its sort is unchecked against measurements", "r²SCAN": -1.12, "RPBE": -1.22, "PBEsol": -1.01}, {"member": "benzotriazole", "note": "1s of N in benzotriazole, bonded to N and C, and to Rh of the surface; counted from free benzotriazole's N bonded to N and C; its sort is unchecked against measurements", "r²SCAN": -1.5, "RPBE": -1.49, "PBEsol": -1.21}], "agreement": {"margin": 0.1, "all methods": {"on_each_member's_sign": {"agree": 5, "disagree": 0}, "on_each_pair's_order": {"agree": 9, "disagree": 0, "too_close_to_tell": 1}}, "RPBE against r²SCAN": {"on_each_member's_sign": {"agree": 5, "disagree": 0}, "on_each_pair's_order": {"agree": 9, "disagree": 0, "too_close_to_tell": 1}, "mean_difference": -0.056, "mean_absolute_difference_as_percent_of_the_mean_size": 5.0, "mean_absolute_difference_in_changes_between_members_as_percent_of_their_mean_size": 11.0}, "PBEsol against r²SCAN": {"on_each_member's_sign": {"agree": 5, "disagree": 0}, "on_each_pair's_order": {"agree": 9, "disagree": 0, "too_close_to_tell": 1}, "mean_difference": 0.18, "mean_absolute_difference_as_percent_of_the_mean_size": 14.9, "mean_absolute_difference_in_changes_between_members_as_percent_of_their_mean_size": 19.1}}}, {"quantity": "shift from the substrate's own line, of a surface atom that the species has changed, in eV", "methods_and_checks": ["Plane-wave PAW DFT in VASP 6.6.1, as the difference of total energies with and without a core hole, corrected on a surface for the hole's periodic images. Each functional takes the same structure, which r²SCAN+rVV10 in our DFT code relaxed, mostly from a learned potential's proposal. Each element's binding energies are tied to one measured line, so the functionals' agreement on their size shows little, and it's their changes between members that test them. The runs have a frozen core, and on our test molecules r²SCAN's 2p shifts of Al, Si, P and S were on average 6 to 7% larger than all-electron PySCF's, by up to 0.6 eV, and some metals' were off by as large a share or more. A small shift whose initial- and final-state parts nearly cancel can be off by a larger one. A member with unlike atoms of an element gives the sort that its note names. Unless the quantity names an element, that atom can be of another element from one member to the next, as the one that binds comes first. Outside metals each face has its own zero, its vacuum level, so a change of binding energy between faces includes that of their potentials, and spectra wouldn't show it as it stands. Members can differ in their site and coverage, and their own records have the known errors."], "members": [{"member": "C6H6", "note": "3d5/2 of surface Rh bonded to 9 Rh, and to 2 C of the species; its sort is unchecked against measurements", "r²SCAN": -0.07, "RPBE": -0.08, "PBEsol": -0.1}, {"member": "pyridine", "note": "3d5/2 of surface Rh bonded to 9 Rh, and to N of the species; its sort is unchecked against measurements", "r²SCAN": -0.23, "RPBE": -0.24, "PBEsol": -0.24}, {"member": "pyrrole", "note": "3d5/2 of surface Rh bonded to 9 Rh, and to 2 C of the species; its sort is unchecked against measurements", "r²SCAN": 0.05, "RPBE": 0.02, "PBEsol": -0.01}, {"member": "thiophene", "note": "3d5/2 of surface Rh bonded to 9 Rh, and to 2 C of the species; its sort is unchecked against measurements", "r²SCAN": 0.06, "RPBE": 0.03, "PBEsol": 0.01}, {"member": "benzotriazole", "note": "3d5/2 of surface Rh bonded to 9 Rh, and to N of the species; its sort is unchecked against measurements", "r²SCAN": -0.26, "RPBE": -0.28, "PBEsol": -0.28}], "agreement": {"margin": 0.1, "all methods": {"on_each_member's_sign": {"agree": 2, "disagree": 0, "too_close_to_tell": 3}, "on_each_pair's_order": {"agree": 7, "disagree": 0, "too_close_to_tell": 3}}, "RPBE against r²SCAN": {"on_each_member's_sign": {"agree": 2, "disagree": 0, "too_close_to_tell": 3}, "on_each_pair's_order": {"agree": 7, "disagree": 0, "too_close_to_tell": 3}, "mean_difference": -0.02, "mean_absolute_difference_as_percent_of_the_mean_size": 14.9, "mean_absolute_difference_in_changes_between_members_as_percent_of_their_mean_size": 6.5}, "PBEsol against r²SCAN": {"on_each_member's_sign": {"agree": 2, "disagree": 0, "too_close_to_tell": 3}, "on_each_pair's_order": {"agree": 7, "disagree": 0, "too_close_to_tell": 3}, "mean_difference": -0.034, "mean_absolute_difference_as_percent_of_the_mean_size": 25.4, "mean_absolute_difference_in_changes_between_members_as_percent_of_their_mean_size": 14.1}}}, {"quantity": "N 1s binding energy from the Fermi level, in eV", "methods_and_checks": ["Plane-wave PAW DFT in VASP 6.6.1, as the difference of total energies with and without a core hole, corrected on a surface for the hole's periodic images. Each functional takes the same structure, which r²SCAN+rVV10 in our DFT code relaxed, mostly from a learned potential's proposal. Each element's binding energies are tied to one measured line, so the functionals' agreement on their size shows little, and it's their changes between members that test them. The runs have a frozen core, and on our test molecules r²SCAN's 2p shifts of Al, Si, P and S were on average 6 to 7% larger than all-electron PySCF's, by up to 0.6 eV, and some metals' were off by as large a share or more. A small shift whose initial- and final-state parts nearly cancel can be off by a larger one. A member with unlike atoms of an element gives the sort that its note names. Unless the quantity names an element, that atom can be of another element from one member to the next, as the one that binds comes first. Outside metals each face has its own zero, its vacuum level, so a change of binding energy between faces includes that of their potentials, and spectra wouldn't show it as it stands. Members can differ in their site and coverage, and their own records have the known errors."], "members": [{"member": "pyridine", "note": "1s of N in pyridine, bonded to 2 C, and to Rh of the surface; its sort is unchecked against measurements", "r²SCAN": 397.74, "RPBE": 397.78, "PBEsol": 397.91}, {"member": "pyrrole", "note": "1s of N in pyrrole, bonded to H and 2 C, and to Rh of the surface; its sort is unchecked against measurements", "r²SCAN": 400.21, "RPBE": 400.22, "PBEsol": 400.29}, {"member": "benzotriazole", "note": "1s of N in benzotriazole, bonded to N and C, and to Rh of the surface; its sort is unchecked against measurements", "r²SCAN": 398.55, "RPBE": 398.58, "PBEsol": 398.76}], "agreement": {"margin": 0.1, "all methods": {"on_each_member's_sign": {"agree": 3, "disagree": 0}, "on_each_pair's_order": {"agree": 3, "disagree": 0}}, "RPBE against r²SCAN": {"on_each_member's_sign": {"agree": 3, "disagree": 0}, "on_each_pair's_order": {"agree": 3, "disagree": 0}, "mean_difference": 0.0267, "mean_absolute_difference_as_percent_of_the_mean_size": 0.0, "mean_absolute_difference_in_changes_between_members_as_percent_of_their_mean_size": 1.2}, "PBEsol against r²SCAN": {"on_each_member's_sign": {"agree": 3, "disagree": 0}, "on_each_pair's_order": {"agree": 3, "disagree": 0}, "mean_difference": 0.153, "mean_absolute_difference_as_percent_of_the_mean_size": 0.0, "mean_absolute_difference_in_changes_between_members_as_percent_of_their_mean_size": 5.3}}}]}